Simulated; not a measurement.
{"material": "amorphous SiO₂/largely crystalline HfO₂ with an oxide layer of 50% Gd and 50% Ta", "family": "dipole layers between amorphous silica and largely crystalline hafnia", "design": {"dopant": "Gd", "codopant": "Ta", "share": 50}, "added_cations_1e14_per_cm2": {"Gd": 3.63, "Ta": 3.63}, "method": "Learned potentials made this structure. NEP89 quenched the two films, and PET-MAD relaxed them, and then, with every mass set to 25 u, melted the middle of the stack at 5000 K, held it at 3200 K for 4.5 ps, cooled it to 1400 K in 9 ps and then to 100 K, and relaxed it. r²SCAN in VASP at 420 eV (PAW, Γ point, dipole correction) then relaxed it for up to 12 steps, towards 0.12 eV/Å. Atoms tagged 0 stayed where the potentials put them, and those tagged 2 moved as one body. A threshold shift is the vacuum step of a blank, which is the same stack with a layer of HfO₂, less this stack's. The learned potential is poor for open 4f shells, so it melted Y in place of Gd, and only the DFT relaxation tells the two apart. There Gd is trivalent, with its 4f electrons held in the core, so their levels are left out of the gap. Our DFT code has no PAW file of Eu, Gd or Yb with 4f in the core, so VASP calculated these cells. The undoped ones are our DFT code's.", "check_against_measurements": "This method missed its check: for six elements, differences between mean shifts were 0.32 V off, where 0.25 was allowed and predicting no change gives 0.44. That supports a large change's direction, and not its size. The other quantities are unchecked. Measured with Gd alone, in other stacks: about −0.35 V from a cap of unknown dose, though +0.11 V without the gate's silicon overlayer (Caraveo-Frescas et al., Applied Physics Letters, 2012).", "limits": "There is no silicon channel, gate metal or fixed charge, and the layer was put at the interface by hand. The potentials have no explicit long-range electrostatics. PET-MAD's energies favour large dipoles more than r²SCAN's do, so it probably exaggerates differences between layers. The slab's free faces can set its gap. The melt's height is fixed by an assumed volume for each oxide, which the added thickness mostly repeats.", "note": "This is one small glass. Its step scatters from glass to glass by 0.6 to 1.2 V, depending on the layer, so only the mean of many is a prediction. A state's shares are of its weight inside VASP's PAW spheres, and another division would give other shares.", "zero_of_the_shifts": "The blank only adds HfO₂ to HfO₂, which should shift nothing, yet its vacuum step lies 0.26 ± 0.05 V from that of the stack with no layer, for an unknown cause. So the zero of these shifts is unsure by about that much, and those from the blank were mostly more negative than the measured ones. This layer's mean shift is negative from the blank and positive from the stack with no layer, so the calculation doesn't show which way it moves a threshold.", "threshold_shift_of_all_cells_V": {"mean": -0.164, "standard_error": 0.07, "cells": 128, "mean_from_the_stack_with_no_layer": 0.1}, "r2SCAN": {"vacuum_step_hafnia_less_silica_eV": -0.523, "slab_gap_eV": 4.114, "highest_filled_state_shares": {"O": 0.92, "Si": 0.0, "Hf": 0.06, "Ta": 0.01, "Gd": 0.01}, "lowest_empty_state_shares": {"O": 0.14, "Si": 0.0, "Hf": 0.21, "Ta": 0.62, "Gd": 0.03}, "threshold_shift_V": -1.099, "largest_force_left_eV_per_angstrom": 0.259, "dopants": {"Gd": {"effective_coordination_number": 4.89, "oxygen_bond_angstrom": 2.271, "share_of_its_oxygens_on_Si": 0.29, "share_of_its_oxygens_on_Hf": 0.47}, "Ta": {"effective_coordination_number": 5.25, "oxygen_bond_angstrom": 1.955, "share_of_its_oxygens_on_Si": 0.0, "share_of_its_oxygens_on_Hf": 0.76}}, "Si_O_Si_bridges": 45, "oxygens_on_one_Si": 6, "O_O_bonds": 0}, "structure_from_the_learned_potentials": {"cell_angstrom": [10.5, 10.5, 29.0], "elements": "O Si O Si O O O Si Si Si Si O O O O O O O Si O O O O O O O O Si Si O O O Si Si Si Si O O O O O Si O Si Si O O Si O O O Si Si Si O O Si O O O O O O O O O O Si Si O O Si O O O O Hf O Hf O Hf O O O O O O O Hf O O O O Hf O Hf Hf Hf Hf Hf O O O O O O O O Hf Hf O O O O O O O O Hf Hf O O Hf O Hf O O Hf O Hf O Hf O O Hf O Hf O Hf Hf O Hf O O O Ta O O O O O O O Ta O Ta Ta O O Gd Gd Gd O O O O O Gd", "tags": "111000110111011110001100110111010010110011110001111000000001000001000001122112111111121221121221221122221211112111222112122222222112112122121122111111111111111111111111", "positions_angstrom": [[8.056, 5.133, 11.99], [2.069, 10.183, 11.851], [6.287, 2.65, 9.301], [8.991, 2.382, 6.128], [5.299, 9.043, 7.027], [9.316, 6.219, 5.042], [10.403, 2.673, 20.342], [7.753, 0.623, 11.422], [4.609, 7.704, 7.61], [0.64, 5.095, 10.065], [5.442, 2.48, 10.678], [1.948, 0.412, 10.377], [9.418, 9.768, 7.389], [8.893, 1.091, 12.516], [6.92, 5.589, 9.387], [2.676, 2.763, 20.234], [4.247, 5.18, 9.407], [3.86, 3.095, 7.915], [1.38, 1.75, 6.487], [6.755, 5.609, 5.034], [0.996, 0.382, 12.864], [4.933, 7.609, 9.226], [10.026, 8.776, 5.041], [5.055, 3.831, 5.775], [5.69, 6.415, 11.458], [8.345, 1.176, 9.979], [8.08, 2.36, 7.482], [5.47, 6.165, 9.822], [9.597, 5.523, 12.396], [1.485, 8.668, 11.689], [10.437, 7.407, 7.239], [5.589, 3.898, 11.454], [5.292, 5.45, 5.708], [2.692, 6.386, 6.059], [2.858, 1.147, 9.266], [8.342, 5.941, 8.667], [1.44, 2.653, 16.582], [9.694, 5.346, 9.325], [0.071, 2.704, 6.4], [8.96, 0.892, 5.423], [1.791, 4.169, 9.371], [10.243, 1.219, 13.473], [0.165, 4.591, 11.54], [0.466, 7.763, 10.88], [9.948, 10.167, 5.891], [8.339, 5.241, 7.227], [8.464, 3.611, 5.209], [7.407, 1.624, 8.74], [7.276, 9.603, 11.407], [0.348, 2.702, 13.759], [3.603, 10.02, 12.294], [4.161, 2.634, 6.393], [5.199, 0.071, 7.542], [8.218, 5.172, 5.608], [0.951, 0.298, 5.888], [2.693, 2.35, 5.721], [10.4, 7.28, 5.608], [2.547, 5.174, 7.152], [3.906, 0.121, 8.52], [10.302, 8.625, 9.666], [8.208, 7.57, 8.508], [5.4, 6.366, 7.075], [3.919, 6.022, 5.024], [6.625, 0.3, 8.249], [1.715, 1.569, 8.05], [3.898, 2.068, 10.271], [4.995, 1.237, 6.416], [9.597, 8.398, 8.239], [3.162, 4.442, 8.48], [3.12, 7.67, 6.953], [1.366, 6.71, 5.207], [6.445, 5.058, 12.215], [7.869, 7.834, 18.252], [1.732, 9.741, 23.971], [1.732, 6.243, 23.976], [2.463, 4.56, 18.219], [3.855, 4.469, 19.792], [1.73, 2.74, 23.972], [6.646, 9.674, 18.618], [6.258, 9.645, 16.553], [4.089, 1.144, 19.786], [0.112, 8.158, 18.389], [2.477, 0.718, 18.429], [5.2, 9.789, 20.244], [6.409, 9.769, 14.026], [4.137, 4.493, 21.962], [10.476, 6.289, 20.204], [9.386, 4.498, 21.961], [2.882, 7.991, 23.547], [3.806, 1.199, 15.431], [0.045, 9.812, 20.268], [9.39, 7.99, 21.962], [2.751, 6.258, 19.969], [2.879, 0.991, 23.544], [6.657, 0.993, 22.158], [1.184, 6.193, 18.437], [0.296, 9.741, 22.442], [5.547, 6.242, 22.446], [3.91, 7.935, 19.884], [9.181, 7.984, 19.842], [9.383, 0.997, 21.959], [1.412, 4.493, 22.157], [9.423, 9.745, 23.91], [9.421, 2.745, 23.912], [5.377, 7.93, 18.48], [9.424, 6.242, 23.918], [7.98, 9.686, 20.206], [6.394, 6.537, 16.479], [9.105, 0.938, 19.799], [9.032, 4.424, 19.835], [6.661, 4.494, 22.156], [5.719, 0.986, 18.453], [7.904, 6.217, 20.135], [5.302, 6.256, 20.322], [4.133, 0.992, 21.962], [6.984, 6.242, 23.975], [4.174, 9.744, 23.92], [2.644, 9.579, 20.332], [6.267, 2.965, 18.089], [8.128, 0.993, 23.544], [0.015, 4.397, 18.556], [4.174, 6.24, 23.915], [8.133, 7.992, 23.546], [1.416, 7.992, 22.156], [2.879, 4.49, 23.546], [6.98, 2.744, 23.973], [6.664, 7.991, 22.158], [5.543, 2.744, 22.446], [6.982, 9.741, 23.972], [9.285, 1.615, 16.615], [8.325, 0.278, 17.994], [5.544, 9.741, 22.447], [7.962, 2.673, 19.419], [5.3, 4.84, 18.324], [0.294, 2.743, 22.443], [7.345, 2.122, 16.522], [8.131, 4.493, 23.545], [1.408, 0.992, 22.155], [1.319, 2.788, 18.75], [0.296, 6.244, 22.446], [5.307, 2.843, 20.263], [0.717, 4.1, 15.123], [4.138, 7.998, 21.965], [4.17, 2.742, 23.914], [9.87, 7.055, 11.863], [6.559, 6.342, 18.69], [5.205, 7.476, 14.213], [5.247, 3.395, 16.059], [6.278, 1.44, 11.653], [6.198, 4.923, 13.771], [9.702, 0.698, 14.951], [2.554, 8.165, 18.241], [1.332, 6.558, 10.194], [3.396, 2.745, 16.295], [7.8, 4.864, 18.036], [6.592, 8.245, 15.278], [1.484, 9.634, 18.888], [9.905, 5.344, 13.982], [0.51, 5.868, 16.479], [4.86, 5.456, 15.253], [5.426, 8.889, 12.273], [5.952, 0.969, 15.281], [2.869, 4.279, 15.148], [8.281, 7.647, 14.958], [9.513, 3.566, 16.07], [4.025, 2.634, 18.113], [0.037, 1.159, 18.279], [8.797, 5.799, 16.069]]}, "structure_after_r2SCAN": {"cell_angstrom": [10.5, 10.5, 29.0], "elements": "O Si O Si O O O Si Si Si Si O O O O O O O Si O O O O O O O O Si Si O O O Si Si Si Si O O O O O Si O Si Si O O Si O O O Si Si Si O O Si O O O O O O O O O O Si Si O O Si O O O O Hf O Hf O Hf O O O O O O O Hf O O O O Hf O Hf Hf Hf Hf Hf O O O O O O O O Hf Hf O O O O O O O O Hf Hf O O Hf O Hf O O Hf O Hf O Hf O O Hf O Hf O Hf Hf O Hf O O O Ta O O O O O O O Ta O Ta Ta O O Gd Gd Gd O O O O O Gd", "tags": "111000110111011110001100110111010010110011110001111000000001000001000001122112111111121221121221221122221211112111222112122222222112112122121122111111111111111111111111", "positions_angstrom": [[7.949, 5.012, 11.792], [1.934, 10.216, 11.858], [6.238, 2.66, 9.315], [8.991, 2.382, 6.128], [5.299, 9.043, 7.027], [9.316, 6.219, 5.042], [9.745, 2.796, 20.06], [7.656, 0.542, 11.355], [4.609, 7.704, 7.61], [0.641, 5.111, 10.052], [5.365, 2.447, 10.675], [1.879, 0.362, 10.335], [9.418, 9.768, 7.389], [8.716, 1.014, 12.485], [6.903, 5.584, 9.34], [2.074, 2.902, 19.945], [4.247, 5.167, 9.403], [3.86, 3.095, 7.915], [1.38, 1.75, 6.487], [6.755, 5.609, 5.034], [0.845, 0.462, 12.804], [4.916, 7.604, 9.232], [10.026, 8.776, 5.041], [5.055, 3.831, 5.775], [5.639, 6.338, 11.422], [8.299, 1.195, 9.975], [8.08, 2.36, 7.482], [5.468, 6.147, 9.792], [9.441, 5.502, 12.241], [1.351, 8.685, 11.765], [10.437, 7.407, 7.239], [5.481, 3.801, 11.585], [5.292, 5.45, 5.708], [2.692, 6.386, 6.059], [2.814, 1.116, 9.265], [8.342, 5.941, 8.667], [0.958, 2.746, 16.405], [9.707, 5.354, 9.289], [0.071, 2.704, 6.4], [8.96, 0.892, 5.423], [1.795, 4.189, 9.372], [10.046, 1.229, 13.426], [0.115, 4.602, 11.504], [0.4, 7.776, 10.875], [9.948, 10.167, 5.891], [8.339, 5.241, 7.227], [8.464, 3.611, 5.209], [7.378, 1.647, 8.737], [7.201, 9.524, 11.225], [0.013, 2.758, 13.651], [3.47, 10.108, 12.3], [4.161, 2.634, 6.393], [5.199, 0.071, 7.542], [8.218, 5.172, 5.608], [0.951, 0.298, 5.888], [2.693, 2.35, 5.721], [10.4, 7.28, 5.608], [2.547, 5.174, 7.152], [3.906, 0.121, 8.52], [10.315, 8.656, 9.643], [8.208, 7.57, 8.508], [5.4, 6.366, 7.075], [3.919, 6.022, 5.024], [6.625, 0.3, 8.249], [1.715, 1.569, 8.05], [3.822, 2.066, 10.254], [4.995, 1.237, 6.416], [9.597, 8.398, 8.239], [3.162, 4.442, 8.48], [3.12, 7.67, 6.953], [1.366, 6.71, 5.207], [6.383, 5.019, 12.213], [7.213, 7.994, 17.99], [1.027, 9.882, 23.669], [1.028, 6.385, 23.673], [1.809, 4.664, 18.013], [3.232, 4.617, 19.498], [1.026, 2.882, 23.669], [5.99, 9.797, 18.349], [5.654, 9.771, 16.273], [3.494, 1.318, 19.503], [-0.507, 8.248, 18.156], [1.905, 0.867, 18.215], [4.492, 9.925, 19.939], [6.139, 9.804, 13.772], [3.432, 4.635, 21.66], [9.789, 6.415, 19.943], [8.682, 4.64, 21.658], [2.178, 8.133, 23.245], [3.257, 1.257, 15.126], [-0.655, 9.938, 19.974], [8.686, 8.132, 21.66], [2.093, 6.418, 19.663], [2.174, 1.133, 23.242], [5.953, 1.135, 21.856], [0.53, 6.312, 18.212], [-0.408, 9.883, 22.14], [4.843, 6.384, 22.144], [3.23, 8.088, 19.579], [8.52, 8.127, 19.556], [8.679, 1.139, 21.657], [0.707, 4.635, 21.855], [8.718, 9.887, 23.608], [8.716, 2.887, 23.609], [4.721, 8.068, 18.197], [8.72, 6.384, 23.615], [7.285, 9.819, 19.942], [5.812, 6.644, 16.244], [8.451, 1.044, 19.529], [8.374, 4.54, 19.555], [5.957, 4.636, 21.854], [5.154, 1.131, 18.214], [7.247, 6.332, 19.834], [4.626, 6.384, 20.018], [3.428, 1.134, 21.659], [6.279, 6.384, 23.672], [3.469, 9.885, 23.617], [1.904, 9.64, 20.099], [5.7, 3.076, 17.775], [7.424, 1.135, 23.241], [-0.627, 4.534, 18.32], [3.469, 6.382, 23.613], [7.428, 8.134, 23.243], [0.712, 8.134, 21.853], [2.175, 4.632, 23.243], [6.276, 2.886, 23.67], [5.959, 8.133, 21.855], [4.839, 2.886, 22.143], [6.278, 9.883, 23.67], [8.72, 1.629, 16.386], [7.735, 0.336, 17.741], [4.84, 9.883, 22.144], [7.339, 2.773, 19.118], [4.662, 4.962, 17.996], [-0.411, 2.885, 22.14], [6.781, 2.145, 16.22], [7.426, 4.635, 23.243], [0.703, 1.134, 21.853], [0.693, 2.928, 18.516], [-0.409, 6.385, 22.144], [4.672, 3.009, 19.985], [0.256, 4.194, 15.024], [3.434, 8.14, 21.662], [3.466, 2.884, 23.612], [9.711, 7.035, 11.715], [5.9, 6.47, 18.411], [4.86, 7.537, 13.906], [4.738, 3.452, 15.732], [6.151, 1.326, 11.585], [6.242, 5.093, 13.804], [9.508, 0.671, 14.882], [1.943, 8.363, 17.92], [1.318, 6.582, 10.221], [2.876, 2.8, 16.023], [7.151, 4.925, 17.762], [6.154, 8.341, 15.085], [0.84, 9.784, 18.604], [9.56, 5.393, 13.832], [-0.073, 5.918, 16.274], [4.402, 5.534, 14.948], [5.249, 8.867, 12.007], [5.402, 1.051, 14.889], [2.368, 4.385, 14.926], [7.845, 7.731, 14.84], [9.013, 3.55, 15.864], [3.493, 2.774, 17.823], [-0.557, 1.267, 18.03], [8.163, 5.733, 15.759]]}, "run_times": ["melt and quench of 2 cells with the learned potential PET-MAD, 64 runs (168 atoms): 2,312 to 5,656 s each on 4 vCPUs (AMD EPYC, Intel Xeon).", "r²SCAN relaxation in VASP, 128 runs (168 atoms): 1,260 to 5,704 s each on 16 vCPUs (AMD EPYC, Intel Xeon).", "HSE06 single point in VASP, 4 runs (168 atoms): 2,047 to 4,325 s each on 16 vCPUs (AMD EPYC)."]}